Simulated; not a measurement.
{"formula": "Bi(HSeO3)(SeO3)", "space_group": "Cc", "property": "Seebeck coefficient against doping and temperature", "of": {"carriers": "holes"}, "method": {"name": "Boltzmann equation at a constant relaxation time, on HSE06's bands with spin–orbit coupling, as our own script fitted them to its levels and r²SCAN's", "program": "The DFT code and BoltzTraP2 26.3.1", "known_error": "In our only tests with gaps over 1 eV in r²SCAN, on three oxides and TiCoSb, whose gaps reach 2.2 eV, it fell short of all 14 measured coefficients, typically by a third. Our checks add no k-points between the lines that a note describes, so a value can occasionally be off by several times what they show, above all where many bands cross near an edge, as in a supercell."}, "notes": ["Each mass is that of one parabolic band with as many holes and the same conductivity or Seebeck coefficient.", "The values without an axis are for grains of all orientations side by side. In so low a symmetry the axes are the conductivity's principal ones, which are found anew at each doping and temperature.", "While one sign of carrier conducts, the coefficient depends on how the relaxation time changes with energy, and not on its length. The second set of values has scattering in proportion to the density of states, which in doped crystals missed measurements by more, nearly always falling short, and sometimes had the wrong sign.", "Doping only moves the Fermi level in the static crystal's bands, which is crude at 10²¹ per cm³. Phonon drag and polarons are left out, and whether the crystal can be so doped or so heated isn't calculated.", "The remaining notes are on the crystal's structure and ground state.", "Without spin–orbit coupling, a wide gap in r²SCAN+rVV10 of an oxide of Bi is typically within about 10% of the measured edge of absorption.", "With spin–orbit coupling a gap in r²SCAN+rVV10 is usually too narrow, so it needn't be nearer the real one than the gap without."], "caution": "Some of these results are doubtful; see the notes after them.", "structure": {"cell": {"a": 5.585, "b": 6.73, "c": 15.044, "beta": 90.17}, "sites": [["Bi", "4a", 0, 0.2058, 0], ["H", "4a", -0.0855, -0.1336, 0.7089], ["Se", "4a", 0.4789, 0.1176, 0.1334], ["Se", "4a", 0.4879, 0.2472, 0.8471], ["O", "4a", 0.2166, 0.153, 0.4047], ["O", "4a", 0.2423, 0.2562, 0.6289], ["O", "4a", 0.2517, 0.3504, 0.9012], ["O", "4a", 0.2737, 0.2976, 0.1124], ["O", "4a", 0.4689, 0.0258, 0.0249], ["O", "4a", 0.5017, 0.4244, 0.7607]], "relaxed_in": "r²SCAN+rVV10", "starting_structure": "a calculated one from the Materials Project"}, "values": {"net_doping_per_cm3": [1e+18, 1e+19, 1e+20, 1e+21], "seebeck_coefficient_microvolt_per_K": {"300 K": [712, 514, 316, 128], "600 K": [778, 579, 381, 184], "900 K": [815, 616, 418, 221]}, "seebeck_coefficient_with_scattering_by_density_of_states_microvolt_per_K": {"300 K": [676, 478, 279, 84], "600 K": [742, 543, 345, 150], "900 K": [792, 594, 396, 202]}, "seebeck_coefficient_by_axis_microvolt_per_K": {"best conducting": {"300 K": [706, 508, 310, 121], "600 K": [769, 570, 372, 175], "900 K": [806, 608, 409, 212]}, "second": {"300 K": [730, 532, 334, 143], "600 K": [791, 593, 395, 197], "900 K": [827, 628, 430, 232]}, "third": {"300 K": [694, 496, null, null], "600 K": [null, null, null, null], "900 K": [null, null, null, null]}}, "conductivity_over_relaxation_time_1e18_per_ohm_m_s": {"300 K": [0.0064, 0.064, 0.63, 5.5], "600 K": [0.0043, 0.043, 0.43, 3.8], "900 K": [0.0031, 0.031, 0.31, 2.9]}, "conductivity_over_relaxation_time_by_axis_1e18_per_ohm_m_s": {"best conducting": {"300 K": [0.012, 0.12, 1.1, 9.7], "600 K": [0.0074, 0.074, 0.73, 6.4], "900 K": [0.0051, 0.051, 0.51, 4.6]}, "second": {"300 K": [0.0058, 0.058, 0.58, 5.5], "600 K": [0.0044, 0.044, 0.44, 4.1], "900 K": [0.0034, 0.034, 0.34, 3.2]}, "third": {"300 K": [0.0018, 0.018, null, null], "600 K": [null, null, null, null], "900 K": [null, null, null, null]}}, "fermi_level_below_the_valence_band_top_eV": {"300 K": [-0.16, -0.1, -0.04, 0.04], "600 K": [-0.37, -0.25, -0.13, 0.0], "900 K": [-0.61, -0.43, -0.25, -0.06]}, "conductivity_mass_in_electron_masses": {"300 K": [4.4, 4.4, 4.5, 5.1], "600 K": [6.5, 6.5, 6.6, 7.4], "900 K": [9.0, 9.0, 9.1, 9.9]}, "seebeck_mass_in_electron_masses": {"300 K": [5.4, 5.4, 5.4, 4.9], "600 K": [4.5, 4.5, 4.5, 4.2], "900 K": [4.0, 4.0, 4.0, 3.8]}, "highest_power_factor_over_relaxation_time_1e10_W_per_m_K2_s": {"300 K": 9.9, "600 K": 13, "900 K": 14}, "doping_at_that_power_factor_per_cm3": {"300 K": 6e+20, "600 K": 9e+20, "900 K": 1e+21}, "seebeck_coefficient_at_that_power_factor_microvolt_per_K": {"300 K": 173, "600 K": 191, "900 K": 221}, "gap_of_these_bands_eV": 4.55}, "ground_state": {"method": "r²SCAN+rVV10", "program": "dft", "energy_above_hull_meV_per_atom": 7, "magnetic_order": "none"}, "notes_on_the_results": {"notes": ["The bands are r²SCAN's, corrected by a fit to HSE06's own levels at 36 k-points. Near the edges the fit misses a point that is left out of it by about 4 meV, on average.", "The bands have a gap of 4.55 eV, against a gap of 3.69 eV in r²SCAN with spin–orbit coupling.", "The sums count the calculated bands' states within 1.2 eV of the band edges, with BoltzTraP2's limit on the Fermi function's argument (fd._FD_XMAX) set to 60. For the second set, our script finds the mean squared velocity at each energy in bins of 0.005 meV, on up to eight randomly shifted k-meshes.", "BoltzTraP2 interpolated the bands from 991 k-points that symmetry leaves distinct, and misses further points near the edges by about 1 meV. The crystal's lattice planes lie up to 15.0 Å apart, so each k-point near a band edge was put on a line of 16 across the zone, at right angles to those planes. As a check, the sums were repeated with lines of half as many, and with a Fourier series that is smoother from one line to the next, each time with other random shifts. That changes the given tables of Seebeck coefficients and conductivities by 5% or less, with a coefficient's size taken as at least 86 μV/K and at most 500. Any that it changes by over 5%, or doesn't give, is null, as is an axis's coefficient wherever its conductivity is. So is any mass or power factor that rests on one, or itself changes by over 10%, or whose best doping isn't settled.", "The highest power factor is sought among the dopings of 10¹⁷ to 10²¹ per cm³ that give the coefficient the carriers' own sign, and leave the Fermi level within 0.5 eV of the gap. At 900 K it is still rising at one of those limits."]}, "run_times": {"this_property": ["r²SCAN single point (20 atoms, 32 k-points): 10 s on 4 vCPUs (AMD EPYC).", "r²SCAN single point (20 atoms, 144 k-points): 14 s on 16 vCPUs (AMD EPYC).", "r²SCAN single point with band energies (20 atoms, 32 k-points, bands at 78 k-points): 17 s on 16 vCPUs (AMD EPYC).", "r²SCAN single point with band energies, 2 runs (20 atoms, 32 k-points): 10 s (bands at 15 k-points) and 13 s (bands at 20 k-points) on 4 vCPUs (AMD EPYC).", "r²SCAN+SOC single point with band energies, 8 runs (20 atoms, 32 k-points): from 10 s (bands at 6 k-points) to 62 s (bands at 72 k-points) on 16 vCPUs, summing to 4.8 min.", "Gaussian-process model of a hybrid's correction to the bands, 3 runs: 2 to 3 s each on 4 vCPUs (Intel Xeon), summing to 7 s.", "HSE06+SOC single point with band energies, 3 runs (20 atoms, 15 k-points, light settings): from 68 s (bands at 9 k-points) to 2.5 min (bands at 12 k-points) on 32 vCPUs, summing to 5.5 min.", "r²SCAN+SOC single point with band energies, 9 runs (20 atoms, 32 k-points, bands at 81 k-points): 57 s to 3.0 min each on 16 vCPUs (Intel Xeon), summing to 17 min.", "BoltzTraP2, band interpolation and Boltzmann transport, 3 runs (20 atoms, 28 bands): from 41 s (499 irreducible k-points) to 1.9 min (991 irreducible k-points) on 4 vCPUs (AMD EPYC), summing to 4.2 min.", "Together these used 9.3 vCPU-hours."]}}